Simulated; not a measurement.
{"formula": "Ti4GeSi7", "space_group": "P-1", "property": "dilute substitutional solute", "of": {"solute": "C", "on_the_site_of": "Si"}, "method": {"name": "r²SCAN supercell, relaxed in a fixed cell and corrected for its strain", "program": "dft", "known_error": "In pure non-magnetic metals, plain r²SCAN missed 22 measured heats of solution by 0.13 eV on average and up to 0.5, 32 changes of volume by 0.6 Å³ and up to 3.8, with transition metals' the worst, and 18 bindings with a vacancy by 0.07 eV and up to 0.2, and all three heats at saturation were 0.3 to 0.7 eV too high; no compound was checked."}, "notes": ["No site between the atoms was calculated, and C usually prefers one in a metal. Each relaxation kept its starting symmetry, so a lower form with less would have been missed. Zero-point motion and the entropy of vibrations are left out.", "An element's sites are numbered in the order in which the structure lists them."], "structure": {"cell": {"a": 7.152, "b": 7.91, "c": 7.931, "alpha": 89.77, "beta": 63.2, "gamma": 63.12}, "sites": [["Ti", "2i", 0.0044, 0.2903, 0.4467], ["Ti", "2i", 0.2472, 0.7085, 0.0511], ["Ti", "2i", 0.2579, 0.29, 0.9482], ["Ti", "2i", 0.4922, 0.7085, 0.553], ["Ge", "2i", 0.0746, 0.3806, 0.7202], ["Si", "2i", 0.062, 0.9993, 0.6249], ["Si", "2i", 0.175, 0.6223, 0.7817], ["Si", "2i", 0.1875, -0.0003, 0.8752], ["Si", "2i", 0.3129, 0.9994, 0.1247], ["Si", "2i", 0.3279, 0.3776, 0.2205], ["Si", "2i", 0.4295, 0.6127, 0.2782], ["Si", "2i", 0.4366, 0.0002, 0.3748]], "relaxed_in": "r²SCAN", "starting_structure": "an ordered model of a disordered alloy, made by putting other elements into a structure from the Materials Project or the Crystallography Open Database and relaxing it with the learned potential PET-OMat"}, "values": {"replaces": "Si", "site": ["Si", "2i", 0.4295, 0.6127, 0.2782], "heat_of_solution_from_its_element_eV": 2.12, "chemical_potential_of_the_replaced_atom_for_that_heat_from_its_element_eV": -0.05, "heat_of_solution_at_saturation_eV": 2.67, "change_of_volume_Å3_per_solute_atom": -8.4}, "ground_state": {"method": "r²SCAN", "program": "dft", "energy_above_hull_meV_per_atom": 21, "magnetic_order": "none"}, "notes_on_the_results": {"notes": ["One atom of C took the place of one of Si in a supercell of 96 atoms that repeats every 11.2 Å, and the atoms were relaxed in the fixed cell. Each of seven unlike sites was calculated.", "Its heat of solution on Si6 is 2.12 eV, counted from graphite (space group P6_3/mmc). That is for the growth of the host that favours the solute most, with a chemical potential, counted from the element at 0 K, of −0.05 eV for Si, in equilibrium with elemental Ge and solid TiSi from the Materials Project. It would be 2.22 eV on Si2, 2.22 eV on Si5, 3.29 eV on Si4, 3.30 eV on Si1, 3.31 eV on Si7 and 3.33 eV on Si3. At saturation the heat on Si6 is 2.67 eV, with chemical potentials, counted from the elements at 0 K, of −0.55 eV for C and −0.05 eV for Si, in equilibrium with elemental Ge, solid TiSi from the Materials Project and solid SiC from the Materials Project. The higher that is, the less dissolves there. The other elements' sites weren't calculated, and may be cheaper. The host lies 21 meV per atom above its competing phases, which set the chemical potentials. Its own atoms' are on average that much higher, and one element's may be several times that, which would shift the heats.", "Relaxing moves the nearest atoms: 2 Si by 0.14 Å inwards on average; 6 Ti by between 0.09 Å inwards and 0.01 Å outwards. By the cell's stress and the host's bulk modulus, each atom of C would shrink the crystal by 8.4 Å³, or 58% of a mean atom's volume. For the fixed cell's strain, 0.01 eV has been taken off its energy there. No moment was put on the solute."]}, "run_times": {"this_property": ["Choice of a supercell: 2 s on 16 vCPUs (AMD EPYC).", "r²SCAN single point, 17 runs: from 39 s (24 atoms, 400 k-points) to 7.7 min (96 atoms, 100 k-points) on 16 vCPUs (AMD EPYC), summing to 55 min.", "r²SCAN relaxation in a fixed cell, 14 runs (96 atoms, 12 k-points): from 62 s (4 steps) to 2.6 min (8 steps) on 16 vCPUs (AMD EPYC), summing to 23 min.", "Together these used 21 vCPU-hours.", "Its runs, timed or not, include those on the perfect crystal, but not any shared ones behind its elements' energies and its competing phases."]}}